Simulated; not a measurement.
{"formula": "LiZnN", "space_group": "F-43m", "property": "relaxed structure and ground state", "method": {"name": "r²SCAN+D3", "program": "dft", "in_general": "The crystal is relaxed with density functional theory in a plane-wave PAW code, using r²SCAN+D3, with spin. That is r²SCAN, a meta-GGA functional, with the D3(BJ) correction for dispersion forces. DFT starts from a learned potential's guess (PET-MAD or PET-OMat) where that lies near the starting structure, and from the starting structure too where the guess goes far. A few collinear magnetic orders are tried wherever a moment survives, and the relaxation keeps the starting symmetry unless such an order lowers it. All this is at 0 K, for perfectly ordered crystals, without zero-point energy, spin–orbit coupling or a Hubbard U. D3 adds an attraction between pairs of atoms, whose strength goes by their elements and their numbers of neighbours. It is used with Becke–Johnson damping and without its three-body term. D4 has one, but its pair terms differ too, since they depend on charges and have other fitted numbers. In the binding between layers, chains or molecules, that difference outweighed the triples in about half of 38 crystals that we compared. For some elements the pairs' strength can change abruptly with the number of neighbours, which put steps of up to 75 meV per atom in the energies of their measured crystals as we scaled the cells. Such steps turned up with Cr, Mn, Fe, Co, Ni, Ge, Mo, Tc, Ru, Pd, In, Sn, W, Re, Tl and Pb, though seldom with some of them."}, "structure": {"cell": {"a": 4.831}, "sites": [["Li", "4a", 0, 0, 0], ["Zn", "4b", 0.5, 0.5, 0.5], ["N", "4c", 0.25, 0.25, 0.25]], "relaxed_in": "r²SCAN+D3", "starting_structure": "a measured one from the Crystallography Open Database", "before_relaxation": {"space_group": "F-43m", "cell": {"a": 4.877}, "sites": [["Li", "4a", 0, 0, 0], ["Zn", "4b", 0.5, 0.5, 0.5], ["N", "4c", 0.25, 0.25, 0.25]]}}, "values": {"volume_Å3_per_atom": 9.4, "density_g_per_cm3": 5.08, "formation_energy_eV_per_atom": -0.446, "band_gap_eV": 1.15, "least_direct_gap_eV": 1.15, "magnetic_order": "none"}, "measured": ["Measured at an unlisted temperature: a = 4.877 Å (Juza and Hund, Naturwissenschaften 33, 121, 1946; COD 1528616). Cells that old were often given in kX units, and so may be 0.2% too short. The relaxed volume is 2.8% smaller."], "notes_on_the_results": {"notes": ["Relaxed LiZnN: space group F-43m, 3 atoms in the primitive cell, 9.40 Å³ per atom, 5.08 g/cm³", "Neighbours: Li has 4 N at 2.09 Å and 6 Zn at 2.42 Å [LiN₄ tetrahedron]. Zn has 4 N at 2.09 Å and 6 Li at 2.42 Å [ZnN₄ tetrahedron]. N has 4 Li at 2.09 Å and 4 Zn at 2.09 Å [NLi₄Zn₄ cube]. The shortest Li–Li distance is 3.42 Å and Zn–Zn 3.42 Å.", "Formation energy: −0.446 eV per atom, from bcc Li (space group Im-3m), hcp Zn (space group P6_3/mmc) and N₂ molecules.", "Magnetism: no moments survive from a start with parallel spins.", "Band gap (r²SCAN+D3): 1.15 eV, direct, at Γ."]}, "run_times": {"this_calculation": ["r²SCAN+D3 single point, 2 runs (3 atoms): 3 s (11×11×11 k-mesh) and 4 s (7×7×7 k-mesh, spin-polarised) on 4 vCPUs.", "r²SCAN+D3 relaxation (3 atoms, 7×7×7 k-mesh, 5 steps): 4 s on 4 vCPUs (AMD EPYC).", "r²SCAN+D3 single point with band energies, 2 runs (3 atoms, 7×7×7 k-mesh): 3 s (bands at 72 k-points) and 3 s (bands at 2 k-points) on 4 vCPUs (AMD EPYC).", "s-dftd3, D3 dispersion energies at several volumes (3 atoms): 1 s on 4 vCPUs (Intel Xeon).", "Together these used 72 vCPU-seconds."]}}